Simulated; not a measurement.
{"formula": "Sr3PtIn3", "space_group": "C2/m", "property": "electric field gradients and quadrupole couplings", "method": {"name": "r²SCAN", "program": "dft", "known_error": "These runs use's own PAW data, which differ from the ground state's."}, "notes": ["The gradients are for atoms at rest. Vzz is the tensor's principal value of largest size. A coupling is the size of eQVzz/h, for the isotope's tabulated quadrupole moment Q (Stone, IAEA, INDC(NDS)-0833, 2021). A site's number counts its element's sites in the structure's order.", "Spin–orbit coupling is left out, which can move the gradients at and beside Pt and In. In our tests it moved some heavy elements' by next to nothing, and Bi's in Bi₂Se₃ by over half.", "We haven't compared a gradient at Pt with measurement, so the known error doesn't cover it."], "caution": "Some of these results are doubtful; see the notes after them.", "values": {"sites": {"Sr1": {"Vzz_1e21_V_per_m2": 4.12, "asymmetry": 0.28, "isotope": "87Sr", "quadrupole_coupling_size_MHz": 30.4, "highest_NQR_line_MHz": 5.04}, "Sr2": {"Vzz_1e21_V_per_m2": 1.9, "asymmetry": 0.99, "isotope": "87Sr", "quadrupole_coupling_size_MHz": 14.0, "highest_NQR_line_MHz": 2.14}, "Sr3": {"Vzz_1e21_V_per_m2": -2.56, "asymmetry": 0.23, "isotope": "87Sr", "quadrupole_coupling_size_MHz": 18.8, "highest_NQR_line_MHz": 3.13}, "Pt": {"Vzz_1e21_V_per_m2": -15.9, "asymmetry": 0.11, "Vzz_axis": "towards a neighbouring In"}, "In1": {"Vzz_1e21_V_per_m2": 5.88, "asymmetry": 0.61, "isotope": "115In", "quadrupole_coupling_size_MHz": 110, "highest_NQR_line_MHz": 17.7}, "In2": {"Vzz_1e21_V_per_m2": 11.5, "asymmetry": 0.53, "isotope": "115In", "quadrupole_coupling_size_MHz": 214, "highest_NQR_line_MHz": 34.9}, "In3": {"Vzz_1e21_V_per_m2": 13.9, "asymmetry": 0.5, "isotope": "115In", "quadrupole_coupling_size_MHz": 259, "highest_NQR_line_MHz": 42.3}}}, "structure": {"cell": {"a": 12.363, "b": 4.357, "c": 16.871, "beta": 106.94}, "sites": [["Sr", "4i", 0.0149, 0, 0.3885], ["Sr", "4i", 0.1151, 0, 0.9215], ["Sr", "4i", 0.2407, 0, 0.2426], ["Pt", "4i", 0.2894, 0, 0.6224], ["In", "4i", 0.3219, 0, 0.4611], ["In", "4i", 0.3947, 0, 0.9207], ["In", "4i", 0.475, 0, 0.7645]], "relaxed_in": "r²SCAN", "starting_structure": "a calculated one from the Alexandria database"}, "ground_state": {"method": "r²SCAN", "program": "dft", "energy_above_hull_meV_per_atom": 33, "magnetic_order": "none"}, "notes_on_the_results": {"notes": ["By Löwdin's projections in the DFT code, Pt's d orbitals hold 9.13 electrons, and dxy + dx²−y² − (dxz + dyz)/2 − dz² is +0.07, with z along the axis of Vzz. These counts move charge from anions to cations, so they compare only between sites with like neighbours, and to about 0.03 electron. A positive imbalance makes Vzz more positive, but uneven p orbitals, which aren't counted, often outweigh it.", "The gradient at Pt is what is left of large parts that cancel.", "At Sr1, Sr2, Sr3, In1, In2 and In3, a coarser mesh of k-points may change the gradient by up to a quarter, or by 0.04 × 10²¹ V/m² where it is small.", "Where the asymmetry is near 1, Vzz's sign and axis say little."]}, "run_times": {"this_property": ["r²SCAN single point with electric field gradients (14 atoms, 480 k-points): 42 s on 16 vCPUs (Intel Xeon).", "r²SCAN single point with electric field gradients on a coarser k-mesh as a check (14 atoms, 225 k-points): 1.8 min on 4 vCPUs (Intel Xeon).", "r²SCAN single point (14 atoms, 225 k-points): 29 s on 16 vCPUs (AMD EPYC).", "Together these used 26 vCPU-minutes."]}}